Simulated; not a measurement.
{"formula": "Li2RaSe2", "space_group": "I4/mmm", "property": "relaxed structure and formation energy", "method": {"name": "r²SCAN", "program": "dft", "known_error": "On compounds other than oxides and halides in our tests, it missed measured formation enthalpies by 0.06 eV per atom and volumes by 1.6% on average."}, "notes": ["A learned potential took the relaxation's first steps, and DFT finished it. No distortion of lower symmetry was looked for, except any that an order of spins or orbitals brings, so the crystal may be unstable against one.", "The values with spin–orbit coupling rest on a further run, with no atom moved. All the others leave it out.", "The hull is built from a list of measured and predicted phases of these elements, in the same method. Most of those were relaxed by a learned potential and then loosely by DFT, which in a few left the potential's cell as it was.", "The formation energy is relative to bcc Li, bcc Ra and trigonal Se.", "Our list of phases has no other structure of this formula, so none was compared.", "Nearly all the compounds of Ra from which the hull is built are copies of like elements' compounds, so a missing competing phase is likelier than usual.", "Radium has no stable isotope, so this crystal is radioactive.", "The gap in r²SCAN is typically 20 to 30% too narrow, by our tests."], "structure": {"cell": {"a": 4.206, "c": 13.656}, "sites": [["Li", "4d", 0, 0.5, 0.25], ["Ra", "2a", 0, 0, 0], ["Se", "4e", 0, 0, 0.3594]], "relaxed_in": "r²SCAN", "before_relaxation": {"source": "a guess, made by putting other elements into another crystal's structure, with its cell estimated from like compounds, by learned potentials and a fit to DFT's volumes", "space_group": "I4/mmm", "cell": {"a": 4.206, "c": 13.789}, "sites": [["Li", "4d", 0, 0.5, 0.25], ["Ra", "2a", 0, 0, 0], ["Se", "4e", 0, 0, 0.3583]]}}, "values": {"formation_energy_eV_per_atom": -1.747, "energy_above_hull_meV_per_atom": 10, "cohesive_energy_eV_per_atom": 3.68, "band_gap_eV": 2.42, "gap_is_direct": true, "least_direct_gap_eV": 2.42, "density_g_per_cm3": 5.47, "volume_Å3_per_atom": 24.16, "magnetic_order": "none", "formation_energy_with_spin_orbit_eV_per_atom": -1.745, "band_gap_with_spin_orbit_eV": 2.34, "least_direct_gap_with_spin_orbit_eV": 2.34, "dimensions_of_bonding": 3, "is_polar": false, "nearest_neighbours_Å": {"Li–Se": 2.58, "Ra–Se": 3.54}, "neighbours": {"Li": "4 Se at 2.58 Å [LiSe₄ tetrahedron]", "Ra": "8 Se at 3.54 Å [RaSe₈ cube]", "Se": "4 Li at 2.58 Å and 4 Ra at 3.54 Å"}, "shortest_distances_of_other_pairs_Å": {"Li–Li": 2.97}, "lowest_mixture_of_other_formulas": [{"formula": "Li2Se", "space_group": "Fm-3m", "share_of_atoms": 0.6, "formation_energy_eV_per_atom": -1.429, "structure_is_from": "the Materials Project"}, {"formula": "RaSe", "space_group": "Fm-3m", "share_of_atoms": 0.4, "formation_energy_eV_per_atom": -2.247, "structure_is_by_analogy": true}], "energy_above_that_mixture_meV_per_atom": 10}, "notes_on_the_results": {"notes": ["Through its 4 Se, Li shares edges with 4 Li and 4 Ra, and corners with 4 Li (Li–Se–Li 109°) and 8 Ra. Through its 8 Se, Ra shares faces with 4 Ra, edges with 8 Li and 4 Ra, and corners with 16 Li.", "The relaxed crystal is itself among the listed phases, one built by analogy with a form of Li₂BaSe₂.", "No moments survive from a start with parallel spins.", "The band gap is direct, at Γ."]}, "run_times": {"relaxation_and_ground_state": ["The learned potential PET-MAD, first guess at the structure, which DFT may not use (5 atoms): 16 s on 4 vCPUs (Intel Xeon).", "r²SCAN single point, 3 runs (5 atoms): from 4 s (75 k-points) to 9 s (400 k-points) on 4 vCPUs, summing to 18 s.", "r²SCAN relaxation (5 atoms, 72 k-points, 5 steps): 10 s on 4 vCPUs (AMD EPYC).", "r²SCAN single point with band energies, 2 runs (5 atoms, 72 k-points): 5 s (bands at 3 k-points) and 7 s (bands at 54 k-points) on 4 vCPUs (Intel Xeon).", "r²SCAN+SOC single point with band energies (5 atoms, 75 k-points, bands at 9 k-points): 22 s on 4 vCPUs (Intel Xeon).", "Together these used 5.2 vCPU-minutes."]}}